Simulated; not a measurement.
{"formula": "Ca2NiF6", "space_group": "P4_2/mnm", "property": "electronic permittivity and Born charges", "method": {"name": "HSE06 perturbation theory, with the ions held, on the structure from r²SCAN+U (U = 2.4 eV on Ni), in its magnetic order", "program": "dft", "known_error": "In our tests of HSE06 on 15 magnetic insulators, beside four in which it gave no value or didn't finish, the electronic permittivity was typically 6% from the measured one, and no crystal's mean error was much over 10%, except in two compounds of Eu, whose values were 20 and 51% too high."}, "notes": ["The indices and the reflectance, at normal incidence, hold well below the gap and above the vibrations, and the polarisability is by Clausius and Mossotti's relation. A single permittivity is a mean over directions, and the single index and the reflectance follow from the mean electronic permittivity. The principal indices are listed lowest first, and the birefringence is their spread.", "Tensors have x along a and y in the plane of a and b, and a Born tensor is that of the atom at its site's listed position, with a row for each direction of the field. An element's sites are numbered in the structure's order.", "The structure's stability wasn't tested in HSE06.", "The remaining notes are on the crystal's structure and ground state.", "In our tests on five chlorides and bromides, the gap in r²SCAN with a U was up to 1.5 eV too narrow. We have tested no fluoride, whose gap may be several eV too narrow.", "r²SCAN+U can choose the wrong magnetic order, or give one to a crystal that really has none."], "caution": "The crystal's structure or ground state is in some doubt; see the notes after the results.", "structure": {"cell": {"a": 5.008, "c": 10.138}, "sites": [["Ca", "4e", 0, 0, 0.334], ["Ni", "2a", 0, 0, 0], ["F", "4f", 0.2859, 0.2859, 0], ["F", "8j", 0.3141, 0.3141, 0.3476]], "relaxed_in": "r²SCAN+U (U = 2.4 eV on Ni)", "starting_structure": "a calculated one from the Alexandria database"}, "values": {"electronic_permittivity": 2.09, "refractive_index": 1.44, "principal_refractive_indices": [1.435, 1.435, 1.464], "birefringence": 0.029, "reflectance_below_the_gap": 0.033, "electronic_polarisability_Å3_per_formula_unit": 8.07, "electronic_permittivity_tensor": [[2.06, 0, 0], [0, 2.06, 0], [0, 0, 2.14]], "born_charges_e": [{"site": "Ca", "mean": 2.34, "tensor": [[2.27, 0.12, 0], [0.12, 2.27, 0], [0, 0, 2.49]]}, {"site": "Ni", "mean": 2.1, "tensor": [[2.03, 0.13, 0], [0.13, 2.03, 0], [0, 0, 2.24]]}, {"site": "F1", "mean": -1.13, "tensor": [[-1.14, -0.43, 0], [-0.43, -1.14, 0], [0, 0, -1.11]]}, {"site": "F2", "mean": -1.13, "tensor": [[-1.07, -0.35, -0.08], [-0.35, -1.07, -0.08], [-0.07, -0.07, -1.25]]}]}, "ground_state": {"method": "r²SCAN+U", "program": "dft", "energy_above_hull_meV_per_atom": 71, "magnetic_order": "ferromagnetic", "kind_of_order_is_decided_in_this_method": false}, "notes_on_the_results": {"notes": ["The remaining notes are on the crystal's structure and ground state.", "The magnetic order is undecided, since the lowest states are too close to rank with confidence.", "The gap depends on the order: in r²SCAN+U and on the same k-points, another state, with opposed spins and no net moment, has a gap that is 0.07 eV wider."]}, "run_times": {"this_property": ["HSE06 single point (18 atoms, 8 k-points, spin-polarised): 14 s on 16 vCPUs (AMD EPYC).", "HSE06 DFPT permittivity and Born charges with their ground state (18 atoms, 8 k-points, further k-points of its own for the field's response, spin-polarised): 3.3 min on 16 vCPUs (Intel Xeon).", "Together these used 57 vCPU-minutes."]}}